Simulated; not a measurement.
{"formula": "LaLuO3", "space_group": "Pnma", "property": "point defect", "of": {"defect": "Ho on La's site"}, "method": {"name": "r²SCAN supercell at one k-point, searched from several starting structures in PBEsol, corrected for its size, and set against HSE06's band edges, with the 4f electrons of Ho held in the core, as many as Ho³⁺ has", "program": "VASP 6.6.1, with our DFT code for the band edges and the permittivity, and pydefect 0.10.1 for the correction", "known_error": "This sort of defect wasn't checked systematically, but donors' levels deeper than 0.1 eV were 0.4 eV from measured ones on average, and anion vacancies' 0.6 eV; any level at which the 4f shell of Ho gains or loses an electron is missing, and so is any charge that needs one; formation energies were 0.5 eV off for Schottky and Frenkel pairs, nearly all in halides, and a like calculation of neutral oxygen vacancies was 0.8 eV off."}, "notes": ["Charges from +2 to −2 were calculated, in a supercell of 80 atoms whose images lie 11.6 Å apart. There, at one mean-value k-point, away from Γ, VASP relaxed 20 defect structures with PBEsol, and then, with r²SCAN, the best at each charge that the defect held. A relaxation stops, often at its first step in the second functional, once it is predicted to gain under 4 meV more in the first or 8 meV in the second, and that gain is counted. One that runs out of steps may have up to 50 meV left. The size correction (after Kumagai and Oba) uses a static permittivity of 27 to 39 by axis.", "An electron that might trap itself beside it wasn't sought. This Ho has no valence electron left to give once the defect's charge is 0, so at +2 the further holes are on the host's atoms. Only the nearest neighbours are listed, so longer bonds may be left out.", "The remaining notes are on the crystal's structure and ground state.", "The gap in r²SCAN is typically 20 to 30% too narrow, by our tests."], "caution": "Some of these results are doubtful; see the notes after them.", "values": {"stable_charges": null, "transition_levels": null, "formation_energy_with_fermi_level_at_valence_band_top_eV": null, "formation_energy_with_fermi_level_in_mid_gap_eV": null}, "structure": {"cell": {"a": 6.009, "b": 8.373, "c": 5.818}, "sites": [["La", "4c", 0.0491, 0.25, 0.4856], ["Lu", "4a", 0, 0, 0], ["O", "4c", 0.4498, 0.25, 0.62], ["O", "8d", 0.1963, 0.5637, 0.6947]], "relaxed_in": "r²SCAN", "starting_structure": "a calculated one from the Materials Project"}, "ground_state": {"method": "r²SCAN", "program": "our DFT code", "energy_above_hull_meV_per_atom": 0, "magnetic_order": "none"}, "notes_on_the_results": {"notes": ["The band edges are HSE06's, by our DFT code, 6.4 eV apart. Aligned by the mean electrostatic potential, HSE06's valence-band top lies 0.96 eV below r²SCAN's, and its conduction-band bottom 0.70 eV above r²SCAN's, whose gap is 4.70 eV with the supercell's settings. Unless it is said below, a deep level stays put while those edges move, so its depth changes by that edge's shift.", "The defect's levels aren't settled, since r²SCAN puts Lu's 4f levels so high that they make much of the valence-band top, and would take a hole that belongs elsewhere.", "What follows is what came out all the same, and none of it is settled. As the Fermi level rises through the gap, the defect's charge goes from +2 to 0, then −2. (+2/0) isn't settled: at a charge of +1, its electron might trap itself in so polar a crystal, and no distortion that would trap it was calculated. Whatever that state's energy, the charges +2 and 0 cross 0.46 eV above the valence-band top and 5.90 eV below the conduction-band bottom. The charge of 0 may not be stable at all, since the state at a charge of +1 may lie lower. (0/−2) lies 5.44 eV above the valence-band top and 0.92 eV below the conduction-band bottom. It takes more than one electron at once, but there the charge −1 lies 0.07 eV higher, so near that a negative U isn't shown.", "At a charge of 0, it has 6 O at 2.20 to 2.59 Å, where La had 6 O at 2.37 to 2.76 Å (of which 1 O is now 3.23 Å away). At a charge of +2, it has 6 O at 2.19 to 2.33 Å, where La had 6 O at 2.37 to 2.76 Å, and lies 0.5 Å off the site, and one O atom has moved 1.1 Å off its site, and two O have formed a bond of 1.55 Å. At a charge of −2, it has 6 O at 2.18 to 2.49 Å, where La had 6 O at 2.37 to 2.76 Å (of which 1 O is now 3.37 Å away), and lies 0.3 Å off the site, and one O atom has moved 0.9 Å off its site.", "Formation energy, not settled: 0.70 eV with the Fermi level in mid-gap (−0.22 eV at the valence-band top and −1.14 eV at the conduction-band bottom), under the conditions of growth that favour the defect most, with chemical potentials, counted from the elements at 0 K, of −8.21 eV for Ho and −7.62 eV for La, in equilibrium with solid Lu₂O₃ from the Materials Project and solid Ho₂O₃ from the Materials Project. Where the energy is below zero, the defect would form until it had moved the Fermi level.", "At a charge of −2 the defect can capture a hole from the valence-band top, which frees 5.37 eV. Its luminescence isn't settled, since its levels aren't, so these numbers are only for information. The atoms then move, by 3.1 amu^½ Å in mass-weighted distance, and give 0.76 eV to phonons, so the emission peaks at 4.61 eV. Of that relaxation, 0.28 eV is the correction for the cell's size, mostly for the ions' polarisation beyond it. The motion and its forces are only those within the cell. By the forces that set off that motion, the phonons' mean energy is 48 meV, and so the Huang–Rhys factor is 16. That makes the band 0.45 eV wide at half its height in the cold, and 0.53 eV at 300 K. The two states' parabolas cross 7.0 eV up, which is the classical barrier to capture without light. Any error in HSE06's gap passes into these energies. This capture is at the level (−1/−2), 5.37 eV above the valence-band top and 0.99 eV below the conduction-band bottom. That isn't among the levels above, since the state at a charge of −1 misses being stable by 0.07 eV where it comes nearest. In that state, with one unpaired electron and 71% of the atoms' spin on two La and two Lu, it has 6 O at 2.20 to 2.51 Å, where La had 6 O at 2.37 to 2.76 Å (of which 1 O is now 3.34 Å away), and lies 0.3 Å off the site, and one O atom has moved 0.7 Å towards the defect's site.", "The 4f electrons of Ho are held in the core, so any band edge, level or trapping that they would bring is left out. Much of the conduction-band bottom lies on La, whose 4f levels r²SCAN misplaces, so the defect's levels are less sure than usual. Not every starting structure settled in the search for a distortion that traps a hole at a charge of 0, so a lower state at a charge of +1 may have been missed.", "These further numbers aren't settled. With a calculated band mass of 2.2 free-electron masses, a hydrogen-like model would bind the electron at a charge of +1 by roughly 0.12 eV."]}, "run_times": {"this_property": ["Our DFT code, r²SCAN single point (20 atoms, 36 k-points): 9 s on 4 vCPUs (Intel Xeon 6975P-C).", "Our DFT code, HSE06 single point with band energies (20 atoms, 24 k-points, bands at 1 k-point): 79 s on 16 vCPUs (AMD EPYC).", "Our DFT code, r²SCAN single point with band energies (20 atoms, 64 k-points, bands at 4 k-points): 56 s on 4 vCPUs (Intel Xeon).", "Our DFT code, r²SCAN DFPT Γ-point phonons, permittivity and Born charges with their ground state (20 atoms, 36 k-points, further k-points of its own for the field's response): 2.8 min on 4 vCPUs (Intel Xeon 6975P-C).", "pydefect, finite-size charge corrections, 26 runs: 2 to 5 s each on 4 vCPUs, summing to 70 s.", "Its runs, timed or not, include those on the perfect crystal, and any on an element, but not those behind its hull of competing phases."]}}